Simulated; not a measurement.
{"formula": "SrAuScS3", "space_group": "P2_1/m", "property": "Mössbauer parameters", "of": {"nucleus": "197Au"}, "method": {"name": "r²SCAN", "program": "dft", "known_error": "Those of linear gold(I) were 11 to 38% too small, and those of square-planar gold(III) up to 1.9 mm/s off, most of all where the measured one is near zero."}, "notes": ["Spin–orbit coupling is left out, which can move the gradients at and beside Au. In our tests it moved some heavy elements' by next to nothing, and Bi's in Bi₂Se₃ by over half.", "The remaining notes are on the crystal's structure and ground state.", "The ground state's two gaps alone don't show whether spin–orbit coupling has inverted the bands."], "caution": "The crystal's structure or ground state is in some doubt; see the notes after the results.", "values": {"sites": {"Au": {"isomer_shift_mm_per_s": null, "quadrupole_splitting_mm_per_s": 2.76, "Vzz_1e21_V_per_m2": 25.5, "asymmetry": 0.35, "Vzz_axis": "along c"}}}, "structure": {"cell": {"a": 7.937, "b": 3.82, "c": 9.042, "beta": 106.28}, "sites": [["Sr", "2e", 0.2051, 0.25, 0.2212], ["Au", "2e", 0.1205, 0.25, 0.536], ["Sc", "2e", 0.6764, 0.25, 0.1602], ["S", "2e", 0.1056, 0.25, 0.8586], ["S", "2e", 0.5562, 0.25, 0.8631], ["S", "2e", 0.6839, 0.25, 0.4508]], "relaxed_in": "r²SCAN", "starting_structure": "a calculated one from the Open Quantum Materials Database"}, "ground_state": {"method": "r²SCAN", "program": "dft", "energy_above_hull_meV_per_atom": 95, "magnetic_order": "none"}, "notes_on_the_results": {"notes": ["The parameters are for atoms at rest. Velocities are for the γ ray of 77.3 keV. The splitting has the sign of eQVzz, for the ground level's tabulated quadrupole moment Q of +547 mb (Stone, IAEA, INDC(NDS)-0833, 2021).", "At Au the isomer shift comes out as +1.65 mm/s.", "By Löwdin's projections in the DFT code, Au's d orbitals hold 9.57 electrons, and dxy + dx²−y² − (dxz + dyz)/2 − dz² is −0.17, with z along the axis of Vzz. These counts move charge from anions to cations, so they compare only between sites with like neighbours, and to about 0.03 electron. A positive imbalance makes Vzz more positive, but uneven p orbitals, which aren't counted, often outweigh it.", "The isomer shift is against a source in Pt, from the density at the nucleus by a straight line that is fitted to the measured shifts of 12 sites. It misses those by nearly a fifth of their range, so the shift isn't given as a value.", "The remaining notes are on the crystal's structure and ground state.", "The crystal's relaxation moved far from the starting structure.", "The ground state's bands, in r²SCAN, touch or overlap only slightly, and that functional can close a real gap."]}, "run_times": {"this_property": ["r²SCAN single point with electric field gradients (12 atoms, 756 k-points): 3.1 min on 4 vCPUs (Intel Xeon).", "r²SCAN single point with electric field gradients on a coarser k-mesh as a check (12 atoms, 336 k-points): 64 s on 4 vCPUs (Intel Xeon).", "r²SCAN single point (12 atoms, 336 k-points): 15 s on 16 vCPUs (AMD EPYC).", "Together these used 21 vCPU-minutes."]}}